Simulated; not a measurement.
{"material": "amorphous Si₉₁Ba₉ oxide", "nominal_atomic_percent": {"Ba": 3.09, "O": 65.64, "Si": 31.27}, "how_its_cells_were_made": "The learned potential PET-MAD-S 1.6 cooled 6 melts of about 99 atoms (starting temperature 4200 to 4500 K) at 93 to 99 K/ps, with its pressure corrected to DFT's, to 45% of their starting temperature, and then to 300 K in a few ps. VASP, in r²SCAN+rVV10 without spin, then relaxed each glass's atoms and volume at 0 K. Springs kept the hot anions from pairing. So fast a quench leaves more disorder than a real glass has, and the composition may really crystallise or unmix.", "cell": "Number 5 of 6. One cell's values scatter about the glass's.", "atoms_in_the_cell": {"Ba": 3, "O": 65, "Si": 31}, "structure": {"method": "A learned potential's quench, last relaxed in r²SCAN+rVV10 by our DFT code.", "cubic_cell_side_angstrom": 11.253, "positions_angstrom": {"Ba": [[5.39, 2.15, 3.89], [10.35, 9.88, 9.63], [1.47, 0.76, 6.17]], "O": [[6.16, 9.82, 6.64], [0.32, 8.44, 0.96], [5.26, 8.9, 1.69], [5.61, 10.52, 11.06], [4.75, 5.32, 1.2], [1.82, 3.29, 1.23], [9.41, 0.01, 0.04], [2.13, 4.64, 4.39], [8.93, 9.98, 3.56], [8.43, 2.46, 0.46], [3.78, 0.6, 9.6], [5.8, 6.79, 3.36], [2.4, 6.6, 0.87], [6.43, 3.77, 2.44], [5.62, 9.35, 4.14], [7.16, 5.57, 5.4], [5.34, 7.38, 5.79], [0.56, 5.48, 7.92], [6.73, 11.09, 2.31], [2.36, 10.07, 4.89], [1.3, 7.06, 6.03], [0.21, 3.21, 3.37], [9.22, 5.71, 10.33], [0.02, 3.92, 5.89], [2.91, 5.04, 6.84], [10.95, 1.89, 1.13], [10.25, 0.85, 5.64], [2.05, 0.17, 0.22], [8.38, 11.11, 7.2], [7.81, 2.43, 9.23], [9.44, 5.78, 6.74], [2.66, 7.25, 8.2], [5.91, 1.75, 10.81], [2.91, 4.51, 10.58], [7.41, 4.52, 7.79], [6.6, 4.17, 10.98], [7.65, 0.65, 4.71], [7.5, 9.31, 8.84], [7.43, 6.0, 1.22], [5.01, 8.41, 8.8], [2.52, 8.55, 10.39], [2.23, 9.82, 2.22], [9.01, 1.08, 2.52], [0.98, 8.09, 3.62], [10.28, 8.21, 5.28], [1.77, 2.26, 9.94], [1.81, 1.16, 2.67], [9.07, 7.92, 0.38], [10.66, 6.01, 1.21], [1.26, 11.17, 8.89], [8.11, 2.34, 6.57], [3.42, 2.66, 5.57], [4.26, 6.59, 10.25], [3.49, 7.98, 3.49], [0.47, 6.86, 10.27], [7.19, 7.09, 7.63], [0.22, 4.24, 10.6], [4.69, 4.86, 4.9], [9.89, 3.59, 8.07], [7.76, 8.26, 5.09], [6.96, 7.18, 10.22], [4.22, 0.2, 1.88], [6.11, 0.27, 8.61], [9.53, 7.66, 2.92], [11.07, 5.83, 4.19]], "Si": [[7.03, 10.5, 7.82], [2.18, 0.68, 9.93], [0.28, 7.28, 4.8], [1.66, 3.54, 10.88], [6.24, 8.72, 5.48], [0.53, 4.4, 4.41], [8.07, 0.03, 3.25], [10.77, 5.64, 10.86], [8.73, 0.94, 5.98], [1.88, 6.2, 7.27], [10.61, 4.7, 7.16], [0.84, 2.38, 2.13], [8.13, 6.64, 11.17], [10.25, 7.57, 1.49], [5.02, 8.21, 3.12], [6.31, 4.78, 1.25], [9.1, 8.53, 4.22], [7.21, 2.71, 10.7], [6.59, 7.94, 8.88], [5.49, 10.49, 1.42], [9.44, 1.29, 0.96], [1.48, 7.66, 0.06], [5.72, 6.09, 4.84], [2.28, 9.07, 3.68], [7.81, 5.79, 6.88], [8.31, 3.19, 7.92], [3.6, 5.7, 0.17], [5.32, 0.48, 10.01], [3.27, 4.23, 5.47], [3.62, 7.76, 9.38], [2.57, 0.04, 1.74]]}}, "density": {"method": "The volume that VASP's r²SCAN+rVV10 gave after the learned potential's quench.", "known_error": "It was 4% from the measured density (root mean square) in 45 oxide glasses and dense films.", "g_per_cm3": 2.71}, "thermal_conductivity": {"method": "Calculated by the harmonic theory of Allen and Feldman, in r²SCAN+rVV10 without spin, by our plane-wave PAW DFT code. That relaxed the cell's atoms again at its volume, to 0.003 eV/Å, and found its force constants by perturbation theory, at 500 eV and Γ. They were interpolated to 4×4×4 wavevectors, with the long-ranged forces of the Born charges. A mode's diffusivity sums its couplings to the others by the heat flux, and we gave that sum's delta function a Gaussian's standard deviation of 1.5 meV, which is four spacings of the lower half of the modes. The modes have Bose–Einstein statistics, and the structure is frozen at every temperature. Anharmonicity, the long free paths of sound waves, any electrons' heat and a film's interfaces are left out.", "known_error": "It usually reads low, and it failed its check on films. For about 55 bulk oxide glasses at room temperature, it gave a median 0.8 of the measured value, and 0.65 to 1.1 for eight in ten. About a quarter of those were measured as diffusivities, which we multiplied by our own heat capacities. For 19 oxide and nitride films the median was 0.8 too, but that range was 0.5 to 1.6, and it predicted the changes between one laboratory's films no better than assuming none. In–Zn and In–Ga–Zn oxides read 0.45 to 0.75, and no oxide of Hf or Zr could be checked. Other temperatures are nearly unchecked, and the cold values can be much lower still, as Si₃N₄'s was at 100 K.", "at_300_k_w_per_m_k": 0.795, "along_x_y_and_z_at_300_k_w_per_m_k": [1.03, 0.677, 0.679], "by_temperature_w_per_m_k": {"100 K": 0.377, "150 K": 0.531, "200 K": 0.644, "250 K": 0.73, "300 K": 0.795, "400 K": 0.888, "500 K": 0.947, "600 K": 0.986}}, "dielectric_response": {"method": "Perturbation theory in r²SCAN+rVV10 by our DFT code, on a shifted 2×2×2 mesh, with the ions' part from the harmonic modes at Γ. One soft mode can dominate that part in a cell.", "known_error": "These weren't themselves checked against measurements. In 356 oxide cells both constants were a median 2% above those of a method in VASP, whose static constant erred by about 25% against measured oxides. That one was 1.6 to 1.8 times too high for five of nine films with much La or Zr, and only 0.4 to 0.6 of the four highest measured constants, those of Nb₂O₅, SrTa₂O₆, LaLuO₃ and a bismuth borate.", "electronic_dielectric_constant": 2.33, "static_dielectric_constant": 5.17, "mean_born_charges_e": {"Ba": 2.55, "O": -1.65, "Si": 3.2}}, "run_times": ["r²SCAN+rVV10 relaxation, perturbation theory with a field and Allen–Feldman sums in our DFT code (99 atoms): 413 s on 16 vCPUs (AMD EPYC)."]}